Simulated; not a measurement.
{"material": "amorphous Ta₀.₆Ti₀.₄O₂.₃ on InGaAs₂", "family": "amorphous insulators on silicon, germanium and other cubic channels", "design": {"channel": "InGaAs2", "host": "Ta", "guest": "Ti", "share": 0.4, "nitrogen": 0}, "what": "band alignment of amorphous Ta₀.₆Ti₀.₄O₂.₃ and InGaAs₂(001), as the mean of 10 stacks", "method": "A stack is periodic, with two abrupt interfaces on InGaAs₂(001), and has no native oxide, interlayer, hydrogen or fixed charge. Both of the channel's faces end in Ga and In. The insulator has just enough extra anions to take the electrons of the faces' cut bonds. The channel is an unstrained, ordered cell of eight atoms, and not a random alloy. The insulator was melted and quenched between the faces by the learned potential PET-MAD, with every mass set to 25 u, under restraints that keep the channel whole, its back bonds free of anions, the anions apart and the film unpolarised. Then r²SCAN relaxed it for up to about eight steps at one k-point, with the channel's inner planes held, and lined up the two sides by the potentials at their atoms. The insulator's edges are medians over 6 cells of the glass alone, which PET-MAD quenched and r²SCAN relaxed. They are from PBE0 with 1/ε∞ of exact exchange, in one snapshot of PET-MAD's zero-point and 300 K vibrations. The channel's edges are HSE06's at r²SCAN's lattice, with the valence edge raised as spin–orbit coupling raises r²SCAN's. The code is our DFT code, but for the channel's lattice and spin–orbit shift and the glass's ε∞, which are VASP's. The optical permittivity is from r²SCAN in VASP.", "check_against_measurements": {"summary": "This method failed its check, against internal photoemission from one group on 12 channels and photoemission from seven groups on silicon. Between channels, a change in the insulator's conduction edge over the channel's valence edge was 0.68 eV off (root mean square), where 0.5 was allowed and predicting no change gives 0.70. A change of insulator was 0.69 eV off for electrons, against 0.64, and 0.87 for holes, against 0.92. Without silica, both were about twice as far off as predicting no change. Against internal photoemission, the conduction edges of insulators other than silica lay 0.5 eV too low on silicon, on average, and 0.5 eV too high on germanium. Barriers for holes were 0.7 eV too high on average, and Al₂O₃'s and HfO₂'s on silicon 0.9 to 2.3 eV too high. Nine of the alloy channels weren't compared, SiGe among them. The channel's gap, which the barrier for electrons subtracts, is unchecked, as are the density, the permittivity and the bonds.", "properties": {}}, "caveats": ["The potential feels no long-range field, and it sets where the ions near the interface end up, and so the interface's dipole. Melting eight pairs again in r²SCAN moved their mean barriers by up to 0.7 eV, and the standard errors leave that out.", "A stack has a gap if r²SCAN gives it over 0.3 eV at its one k-point. The others are averaged in, and the mean is unsound if they are the majority.", "By our own rule, a cell is partly crystallised if its cations' strongest Bragg peak is over half a perfect crystal's. Glassy ones have 0.15 to 0.4 of it, and some lie between.", "The hybrid's gaps of these glasses can miss those of real films by about 2 eV either way. Silica's is 9.9 eV against a measured 8.9 (Afanas'ev and Stesmans, 2000)."], "percent_of_stacks_with_a_gap": 100.0, "channel_gap_ev": 0.52, "values": {"electron_barrier_ev": 1.822, "hole_barrier_ev": 2.96, "insulator_gap_ev": 5.302, "density_g_cm3": 5.52, "optical_permittivity": 4.055}, "standard_errors_of_sampling": {"electron_barrier_ev": 0.106, "hole_barrier_ev": 0.104, "insulator_gap_ev": 0.125, "density_g_cm3": 0.1, "optical_permittivity": 0.105}, "standard_deviation_between_stacks_ev": 0.252, "with_the_glass_edges_from": {"r2scan": {"electron_barrier_ev": 1.153, "hole_barrier_ev": 2.055}, "hse06": {"electron_barrier_ev": 1.631, "hole_barrier_ev": 2.725}, "dielectric_dependent_pbe0_at_rest": {"electron_barrier_ev": 2.012, "hole_barrier_ev": 3.1}}, "partly_crystallised_but_counted_with_the_rest": {"stacks": "0 of 10", "cells_of_the_glass": "0 of 6"}, "definitions": "The barrier for holes is the channel's valence edge less the insulator's, and that for electrons is the insulator's conduction edge less the channel's. By our own rule, the glass's valence edge passes over one filled level for every 20 anions, which in oxides usually puts it 0.2 to 0.7 eV under the highest, and with nitrogen can put it further. Its conduction edge passes over up to as many empty levels that are spread over fewer than ten atoms.", "run_times": ["r²SCAN and HSE06 on the channel's crystal in our DFT code (8 atoms): 279 s on 16 vCPUs (AMD EPYC).", "melt, quench and vibrations of the glass with PET-MAD, 6 runs (99 atoms): 1,526 to 2,087 s each on 4 vCPUs (AMD EPYC).", "r²SCAN relaxation of the glass in our DFT code, 6 runs (99 atoms): 142 to 1,364 s each on 16 vCPUs (AMD EPYC, Intel Xeon).", "levels of the glass in our DFT code, once with HSE06 and twice with dielectric-dependent PBE0, 6 runs (99 atoms): 264 to 452 s each on 16 vCPUs (AMD EPYC, Intel Xeon).", "melt and quench of the insulator on the channel with PET-MAD, 10 runs (232 atoms): 545 to 1,376 s each on 16 vCPUs (AMD EPYC, Intel Xeon).", "r²SCAN relaxation of the stack in our DFT code, 10 runs (232 atoms): 295 to 600 s each on 16 vCPUs (AMD EPYC, Intel Xeon)."]}